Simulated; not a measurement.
{"formula": "SnTe", "space_group": "Pm-3m", "property": "band gap", "method": {"name": "HSE06, without phonons or spin–orbit coupling", "program": "dft", "known_error": "In our tests HSE06 closed several narrow gaps, of up to 0.3 eV, and an optical one of 0.75 eV. A zero can also be false where the real crystal has a lower symmetry."}, "notes": ["The calculation keeps the crystal's symmetry, so it could miss a gap that needs orbitals or charges to order, or atoms to pair.", "The remaining notes are on the crystal's structure and ground state.", "A real form can lie above another if it is made at high pressure or temperature. DFT can also misrank two forms, as r²SCAN puts rutile above anatase, and hcp Co above bcc."], "values": {"band_gap_eV": 0.0, "band_gap_with_spin_orbit_eV": null}, "measured": ["Measured on SnTe (Fm-3m): band gap 0.3 eV (0 K).", "Measured on SnTe (Fm-3m): band gap 0.2 eV."], "structure": {"cell": {"a": 3.855}, "sites": [["Sn", "1a", 0, 0, 0], ["Te", "1b", 0.5, 0.5, 0.5]], "relaxed_in": "r²SCAN+rVV10", "starting_structure": "a calculated one from the Materials Project"}, "ground_state": {"method": "r²SCAN+rVV10", "program": "dft", "energy_above_hull_meV_per_atom": 286, "band_gap_eV": 0.0, "band_gap_with_spin_orbit_eV": 0.0, "magnetic_order": "none"}, "notes_on_the_results": {"notes": ["HSE06 with spin–orbit coupling wasn't run, since so plain a metal would have no gap with it either.", "The remaining notes are on the crystal's structure and ground state.", "The crystal lies 286 meV per atom above another structure of this formula, a measured one (COD 4031692) in space group Fm-3m."]}, "run_times": {"this_property": ["HSE06 single point with band energies (2 atoms, 256 k-points, bands at 5 k-points): 23 s on 16 vCPUs (AMD EPYC)."]}}